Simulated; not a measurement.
{"material": "amorphous Si₇₄B₂₆ oxynitride with 47% N", "family": "silicate glasses and oxynitrides", "design": {"base": "Si", "second": "B", "second_percent": 26, "third": null, "third_percent": 0, "fourth": null, "fourth_percent": 0, "nitrogen": 47}, "nominal_atomic_percent": {"B": 10.34, "N": 28.31, "O": 31.92, "Si": 29.43}, "method": "One cell of this glass, which learned potentials quenched from the melt and DFT then relaxed. One cell's values scatter about the glass's. Springs kept the hot anions from pairing. So fast a quench leaves more disorder than a real glass has, and the composition may really crystallise or unmix. VASP then calculated the cells in r²SCAN+rVV10 at one k-point, without spin. A cell counts as relaxed if no force is over 0.15 eV/Å. A learned potential proposes how the ions follow a strain or a field, and directions in which it slides are pinned. That can leave one cell's modulus a fifth too high. The moduli are Voigt's averages, an upper bound. Neighbours are counted within 1.32 times the cation's usual distance to its three nearest anions, and their means are over the cations. The mean bond length averages each kind of bond's median. The formation energy is from the elements' crystals and molecules, whose runs had their own cutoff and k-meshes, with no correction. The electrons' responses are plain r²SCAN's. The spectrum is of independent electrons on a finer mesh, with the empty bands raised by HSE06's shift. Tauc's line is fitted where α is 30,000 to 200,000 per cm, and no gap is given where it ends well below the cells' lowest transitions. The index is at 633 nm, from ε∞ in a finite field, with that spectrum's dispersion.", "check_against_measurements": {"summary": "Against measurements on dense films and bulk glasses of oxides and oxynitrides, this method's mean error, and its root-mean-square error in a change, were: density 1% low and 5% (45 cases); Young's modulus 18% low and 21% (29 cases); index 1% high and 3% (34 cases); dielectric constant κ 3% low and 37% (76 cases); Tauc gap 13% low and 23% (31 cases, and 1 with no value). Over amorphous materials of all sorts, they were 1% high and 2% for 50 bond lengths, and 1% high and 13% for 53 coordination numbers. No formation energy or thermal conductivity was compared.", "properties": {"density": {"bar": "met", "least_change_taken_as_resolved": "12%"}, "Young's modulus": {"bar": "missed, with an error in a change of 21% (23% among films), against a bar of 11% and 64% for predicting no change", "least_change_taken_as_resolved": "26%"}, "refractive index": {"bar": "missed, with an error in a change of 4.1% among films, against a bar of 3.5% and 19% for predicting no change", "least_change_taken_as_resolved": "7%"}, "dielectric constant κ": {"bar": "missed, with an error in a change of 37% (45% among films), against a bar of 15% and 90% for predicting no change", "least_change_taken_as_resolved": "57%"}, "Tauc gap": {"bar": "missed, with an error in a change of 23%, against a bar of 9% and 39% for predicting no change", "least_change_taken_as_resolved": "26%"}, "mean bond length": {"bar": "missed, with an error in a change of 2.7% among films, against a bar of 2% and 22% for predicting no change", "least_change_taken_as_resolved": "4%"}, "mean coordination number": {"bar": "missed, with an error in a change of 13% (15% among films), against a bar of 10% and 69% for predicting no change", "least_change_taken_as_resolved": "17%"}}}, "caution": "Some of these results are doubtful; see the notes after them.", "atoms_in_the_cell": {"B": 11, "N": 29, "O": 33, "Si": 30}, "density_g_per_cm3": 2.471, "youngs_modulus_gpa": 124.478, "mean_coordination": 3.707, "mean_bond_length_angstrom": 1.628, "formation_energy_ev_per_atom": -1.867, "bulk_modulus_gpa": 78.047, "shear_modulus_gpa": 50.429, "failures": [], "structure_from_the_learned_potential": {"cubic_cell_side_angstrom": 10.845, "positions_angstrom": {"B": [[7.871, 6.073, 4.406], [3.905, 7.597, 2.328], [4.104, 5.48, 0.875], [4.215, 5.607, 3.523], [2.644, 9.371, 6.654], [6.94, 10.287, 4.288], [10.666, 3.924, 10.543], [1.051, 3.81, 4.603], [9.423, 7.688, 8.056], [4.979, 2.58, 7.498], [10.317, 7.404, 4.885]], "N": [[5.95, 3.659, 7.341], [8.119, 9.544, 10.289], [9.82, 9.016, 8.131], [0.747, 7.273, 4.179], [2.193, 9.562, 10.225], [3.221, 5.93, 7.602], [7.352, 6.444, 3.099], [7.353, 10.765, 5.574], [0.693, 6.425, 1.486], [7.699, 8.768, 1.76], [6.409, 0.423, 0.757], [3.453, 6.226, 4.67], [6.726, 8.857, 4.373], [1.147, 0.532, 1.492], [0.458, 3.594, 0.969], [5.324, 1.311, 6.86], [1.528, 8.834, 7.444], [5.011, 10.685, 9.229], [0.48, 2.595, 5.179], [9.202, 6.388, 7.899], [5.226, 4.625, 3.71], [7.129, 5.447, 5.534], [9.147, 6.54, 4.975], [10.017, 8.017, 10.643], [2.659, 8.197, 2.809], [10.322, 5.284, 10.192], [3.939, 6.155, 2.141], [1.552, 6.924, 9.552], [2.034, 1.711, 10.319]], "O": [[5.121, 8.234, 2.356], [9.415, 4.974, 2.279], [7.588, 7.937, 6.808], [8.011, 1.962, 7.218], [1.565, 2.436, 7.714], [3.846, 6.03, 10.475], [0.068, 9.066, 2.237], [6.776, 2.118, 9.529], [5.368, 2.281, 2.431], [10.43, 4.257, 7.298], [7.057, 4.152, 1.639], [2.23, 4.24, 9.546], [3.234, 10.471, 7.144], [10.679, 10.797, 9.994], [4.567, 4.193, 0.966], [6.658, 2.685, 4.983], [8.117, 4.259, 8.745], [0.283, 0.076, 6.232], [6.643, 0.186, 3.203], [4.187, 3.976, 5.811], [10.361, 0.423, 3.725], [7.908, 6.427, 0.474], [0.948, 4.426, 3.437], [2.898, 8.81, 5.454], [5.479, 9.365, 6.916], [2.021, 0.552, 4.167], [10.219, 8.541, 5.668], [9.168, 0.181, 1.497], [2.579, 2.376, 2.252], [3.999, 2.585, 8.484], [4.011, 0.127, 2.339], [1.654, 4.459, 5.749], [10.262, 3.129, 9.544]], "Si": [[1.008, 7.749, 2.534], [5.56, 3.848, 2.235], [5.88, 4.103, 5.478], [5.532, 0.744, 2.177], [6.045, 0.768, 9.985], [1.401, 0.11, 10.535], [9.734, 9.504, 9.778], [7.935, 5.479, 1.824], [6.876, 1.498, 6.104], [9.68, 4.633, 8.721], [1.527, 2.311, 0.999], [0.054, 9.418, 6.821], [0.739, 3.344, 6.717], [6.805, 9.14, 6.061], [8.367, 7.988, 0.375], [2.461, 7.608, 4.45], [2.507, 2.734, 9.015], [6.67, 8.012, 2.905], [0.558, 0.918, 4.861], [2.58, 0.784, 2.672], [0.167, 4.881, 2.083], [1.838, 8.497, 9.079], [3.278, 5.273, 6.12], [7.787, 10.291, 0.978], [10.542, 10.638, 2.249], [8.202, 6.441, 6.456], [4.79, 10.698, 7.59], [0.268, 6.689, 10.67], [2.839, 5.741, 9.189], [7.244, 3.032, 8.218]]}}, "structure_relaxed_by_dft": {"cubic_cell_side_angstrom": 10.841, "positions_angstrom": {"B": [[7.883, 6.059, 4.403], [3.894, 7.604, 2.305], [4.097, 5.474, 0.876], [4.211, 5.61, 3.521], [2.644, 9.39, 6.626], [6.937, 10.274, 4.293], [10.66, 3.904, 10.536], [1.049, 3.813, 4.606], [9.483, 7.668, 8.092], [4.978, 2.571, 7.497], [10.311, 7.411, 4.879]], "N": [[5.951, 3.643, 7.34], [8.119, 9.561, 10.297], [9.845, 9.007, 8.132], [0.749, 7.285, 4.184], [2.2, 9.567, 10.178], [3.218, 5.985, 7.599], [7.359, 6.443, 3.098], [7.356, 10.75, 5.578], [0.668, 6.424, 1.485], [7.677, 8.769, 1.759], [6.388, 0.419, 0.763], [3.458, 6.248, 4.666], [6.717, 8.844, 4.377], [1.154, 0.512, 1.499], [0.461, 3.59, 0.971], [5.333, 1.304, 6.864], [1.544, 8.819, 7.406], [5.002, 10.656, 9.23], [0.493, 2.595, 5.187], [9.222, 6.378, 7.893], [5.216, 4.62, 3.711], [7.134, 5.437, 5.541], [9.151, 6.539, 4.966], [9.998, 8.003, 10.601], [2.642, 8.196, 2.778], [10.334, 5.268, 10.175], [3.943, 6.161, 2.134], [1.548, 6.922, 9.549], [2.048, 1.714, 10.33]], "O": [[5.112, 8.24, 2.359], [9.4, 4.957, 2.273], [7.566, 7.929, 6.811], [8.019, 1.966, 7.215], [1.587, 2.426, 7.715], [3.844, 6.027, 10.47], [0.033, 9.056, 2.231], [6.793, 2.092, 9.522], [5.359, 2.275, 2.445], [10.433, 4.244, 7.291], [7.04, 4.154, 1.628], [2.229, 4.245, 9.524], [3.226, 10.492, 7.131], [10.679, 10.808, 10.018], [4.54, 4.174, 0.973], [6.657, 2.675, 4.979], [8.113, 4.266, 8.74], [0.281, 0.075, 6.238], [6.639, 0.177, 3.208], [4.19, 4.005, 5.83], [10.359, 0.428, 3.728], [7.893, 6.439, 0.469], [0.924, 4.432, 3.448], [2.909, 8.847, 5.416], [5.466, 9.362, 6.916], [2.02, 0.551, 4.183], [10.198, 8.556, 5.647], [9.158, 0.195, 1.504], [2.565, 2.371, 2.276], [4.014, 2.571, 8.5], [4.008, 0.121, 2.362], [1.667, 4.469, 5.766], [10.244, 3.103, 9.539]], "Si": [[0.989, 7.745, 2.533], [5.549, 3.841, 2.236], [5.885, 4.103, 5.486], [5.529, 0.74, 2.19], [6.038, 0.753, 9.982], [1.413, 0.109, 10.526], [9.733, 9.516, 9.77], [7.927, 5.479, 1.814], [6.884, 1.488, 6.098], [9.681, 4.627, 8.715], [1.528, 2.309, 1.01], [0.059, 9.401, 6.81], [0.756, 3.336, 6.725], [6.792, 9.129, 6.059], [8.361, 8.0, 0.375], [2.463, 7.633, 4.431], [2.521, 2.733, 9.024], [6.657, 8.002, 2.908], [0.557, 0.917, 4.87], [2.574, 0.77, 2.684], [0.16, 4.879, 2.082], [1.863, 8.483, 9.043], [3.279, 5.304, 6.12], [7.776, 10.3, 0.991], [10.533, 10.639, 2.248], [8.204, 6.448, 6.458], [4.781, 10.695, 7.587], [0.261, 6.681, 10.659], [2.835, 5.751, 9.186], [7.248, 3.033, 8.224]]}}, "notes_on_the_results": {"known_limit": "Over the 6 cells of amorphous Si₇₄B₂₆ oxynitride with 47% N, 6 of the 62 B atoms have only two neighbours. The learned potential's fast quench often leaves such atoms, so boron's coordination here, and the properties that depend on it, needn't be a real glass's."}, "run_times": ["melt and quench on the learned potential PET-MAD-S 1.6 (with VASP's single points, to correct its pressure), 6 runs (98 to 103 atoms): 2,942 to 7,975 s each on 4 vCPUs (AMD EPYC, Intel Xeon).", "r²SCAN+rVV10 relaxation in VASP, 6 runs (98 to 103 atoms): 230 to 514 s each on 16 vCPUs (AMD EPYC).", "r²SCAN response to a field in VASP, 4 runs (98 to 103 atoms): 885 to 1,419 s each on 16 vCPUs (AMD EPYC).", "r²SCAN+rVV10 force constants in VASP, 4 runs (98 to 103 atoms): 356 to 601 s each on 16 vCPUs (AMD EPYC).", "r²SCAN+rVV10 elastic constants in VASP, 6 runs (98 to 103 atoms): 553 to 1,017 s each on 16 vCPUs (AMD EPYC, Intel Xeon).", "HSE06 levels in VASP, 4 runs (98 to 103 atoms): 78 to 145 s each on 16 vCPUs (AMD EPYC, Intel Xeon).", "r²SCAN optical spectrum in VASP, 4 runs (98 to 103 atoms): 316 to 578 s each on 16 vCPUs (AMD EPYC)."]}